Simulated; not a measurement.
{"formula": "SiO2", "space_group": "P6_3/mmc", "property": "phonon spectrum", "method": {"name": "harmonic phonons by finite displacements in r²SCAN", "program": "Our DFT code for the forces and phonopy 4.13 for the interpolation, with our own scripts for the force constants and sums", "known_error": "In our tests of r²SCAN, 11 of 136 crystals with a measured structure had an imaginary mode, and in 7 crystals whose lowest mode was at 20i to 73i cm⁻¹, VASP's lay within 9 cm⁻¹ of it."}, "notes": ["The force constants are from frozen waves at 4 distinct wavevectors, on a superlattice that is at least 10 Å across.", "The LO–TO splitting is from Born charges and ε∞ found by perturbation theory in our DFT code with r²SCAN.", "The optical frequencies at Γ are without the shift of the longitudinal modes.", "The zone's boundary is listed only where a wave doubles the cell.", "The dispersion's lines are in the reciprocal axes of the conventional cell, and run from Γ up to the wave that doubles the primitive cell. A point with * is interpolated, which is least sure for the lowest branches, and can make a real mode imaginary. At ζ = 0 the longitudinal modes have their shift for that direction.", "A negative frequency is an imaginary one.", "The remaining notes are on the crystal's structure and ground state.", "The gap in r²SCAN is typically 20 to 30% too narrow, by our tests."], "caution": "Some of these results are doubtful; see the notes after them.", "values": {"has_imaginary_modes": true, "most_imaginary_frequency_cm-1": -87, "most_imaginary_at": "Γ", "highest_frequency_cm-1": 1292, "optical_frequencies_at_gamma_cm-1": [-87, -86, -86, -86, -40, -40, 286, 286, 293, 293, 343, 369, 369, 411, 411, 431, 433, 433, 452, 702, 761, 761, 762, 765, 765, 1136, 1136, 1138, 1138, 1138, 1215, 1259, 1265], "highest_longitudinal_frequency_at_gamma_cm-1": 1292, "frequencies_at_zone_boundary_cm-1": {"A": [-87, -87, -47, -47, -47, -47, 156, 156, 156, 156, 217, 217, 355, 355, 355, 355, 422, 422, 422, 422, 498, 498, 730, 730, 763, 763, 763, 763, 1137, 1137, 1137, 1137, 1233, 1233, 1283, 1283], "M": [-86, -57, -38, 137, 145, 209, 217, 259, 267, 288, 291, 312, 322, 335, 341, 341, 346, 367, 411, 415, 487, 565, 601, 675, 764, 772, 772, 789, 1136, 1137, 1137, 1138, 1253, 1267, 1270, 1278], "L": [-60, -60, -25, -25, 150, 150, 285, 285, 287, 287, 295, 295, 312, 312, 343, 343, 380, 380, 391, 391, 512, 512, 663, 663, 768, 768, 769, 769, 1137, 1137, 1137, 1137, 1265, 1265, 1271, 1271]}, "dispersion_cm-1": {"(ζ, 0, 0)": {"ζ = 0": [-87, -86, -86, -86, -40, -40, 0, 0, 0, 286, 286, 293, 293, 343, 369, 369, 411, 411, 431, 433, 452, 514, 702, 761, 761, 762, 765, 765, 1136, 1136, 1138, 1138, 1215, 1259, 1265, 1292], "ζ = 1/4*": [-86, -61, -47, 53, 83, 151, 152, 191, 200, 259, 266, 287, 292, 358, 360, 370, 388, 396, 419, 424, 499, 499, 639, 727, 762, 765, 768, 797, 1136, 1136, 1138, 1140, 1233, 1262, 1267, 1285], "ζ = 1/2": [-86, -57, -38, 137, 145, 209, 217, 259, 267, 288, 291, 312, 322, 335, 341, 341, 346, 367, 411, 415, 487, 565, 601, 675, 764, 772, 772, 789, 1136, 1137, 1137, 1138, 1253, 1267, 1270, 1278]}, "(ζ, ζ, 0)": {"ζ = 0": [-87, -86, -86, -86, -40, -40, 0, 0, 0, 286, 286, 293, 293, 343, 369, 369, 411, 411, 431, 433, 452, 514, 702, 761, 761, 762, 765, 765, 1136, 1136, 1138, 1138, 1215, 1259, 1265, 1292], "ζ = 1/3*": [-80, 171, 171, 177, 177, 214, 221, 221, 229, 229, 241, 282, 345, 353, 364, 366, 366, 378, 378, 438, 519, 519, 606, 606, 770, 770, 789, 813, 1136, 1136, 1141, 1149, 1259, 1259, 1267, 1267], "ζ = 1/2": [-86, -57, -38, 137, 145, 209, 217, 259, 267, 288, 291, 312, 322, 335, 341, 341, 346, 367, 411, 415, 487, 565, 601, 675, 764, 772, 772, 789, 1136, 1137, 1137, 1138, 1253, 1267, 1270, 1278]}, "(0, 0, ζ)": {"ζ = 0": [-87, -86, -86, -86, -40, -40, 0, 0, 0, 286, 286, 293, 293, 343, 369, 369, 411, 411, 433, 433, 452, 513, 702, 761, 761, 762, 765, 765, 1136, 1136, 1138, 1138, 1215, 1259, 1265, 1292], "ζ = 1/4*": [-87, -87, -62, -62, -42, -42, 66, 66, 113, 230, 230, 302, 330, 330, 366, 366, 414, 414, 430, 430, 473, 510, 709, 752, 761, 761, 765, 765, 1137, 1137, 1138, 1138, 1220, 1248, 1274, 1290], "ζ = 1/2": [-87, -87, -47, -47, -47, -47, 156, 156, 156, 156, 217, 217, 355, 355, 355, 355, 422, 422, 422, 422, 498, 498, 730, 730, 763, 763, 763, 763, 1137, 1137, 1137, 1137, 1233, 1233, 1283, 1283]}}, "density_of_states": {"bin_width_cm-1": 100, "percent_of_modes": [5, 9, 12, 18, 8, 4, 4, 12, 0, 0, 0, 11, 11], "percent_imaginary": 5.4}, "mean_frequency_cm-1": null, "zero_point_energy_meV_per_atom": null, "vibrational_entropy_J_per_K_mol_atoms": null, "isochoric_heat_capacity_J_per_K_mol_atoms": null}, "measured": ["Measured on SiO2 (rutile (stishovite), P42/mnm): highest zone-centre phonon 967 cm⁻¹ (Raman scattering)."], "structure": {"cell": {"a": 5.234, "c": 8.541}, "sites": [["Si", "4f", "1/3", "2/3", 0.0624], ["O", "2c", "1/3", "2/3", 0.25], ["O", "6g", 0.5, 0, 0]], "relaxed_in": "r²SCAN", "starting_structure": "a calculated one from the Materials Project"}, "ground_state": {"method": "r²SCAN", "program": "our DFT code", "energy_above_hull_meV_per_atom": 24, "magnetic_order": "none"}, "notes_on_the_results": {"notes": ["There are imaginary modes at 4 of the 4 wavevectors that were calculated. The lowest calculated mode is 87i cm⁻¹ at Γ. It has 100% of its kinetic energy on O, and moves the atoms mostly perpendicular to c. O moves furthest. So the crystal would distort at 0 K, unless zero-point motion prevents it. Heat can make such a structure stable, which harmonic phonons can't show.", "The sums over the modes don't count as values, since they need every mode to be real. With every imaginary mode, which is 5.4% of all, taken as a real one of the same size, the sums over the zone give a mean frequency of 556 cm⁻¹, a zero-point energy of 103.4 meV per atom, and at 298 K an entropy of 16.4 and a heat capacity of 15.1 J/(K·mol of atoms). The lowest gap in the spectrum runs from 438 to 452 cm⁻¹.", "The remaining notes are on the crystal's structure and ground state.", "The crystal lies 24 meV per atom above another structure of this formula, a measured one (COD 9005017) in space group P3_221."]}, "run_times": {"this_property": ["Our DFT code, r²SCAN single point (12 atoms, 144 k-points): 8 s on 4 vCPUs (AMD EPYC).", "Our DFT code, r²SCAN single point, 23 runs: from 6 s (12 atoms, 144 k-points) to 14 s (24 atoms, 72 k-points) on 16 vCPUs (AMD EPYC), summing to 4.0 min.", "Our DFT code, r²SCAN DFPT permittivity and Born charges with their ground state (12 atoms, 75 k-points, further k-points of its own for the field's response): 8 s on 16 vCPUs (AMD EPYC).", "phonopy, phonon spectrum and thermal properties from given force constants (12 atoms): 3 s on 4 vCPUs (AMD EPYC).", "phonopy, phonon density of states from given force constants (12 atoms): 2 s on 4 vCPUs (AMD EPYC).", "phonopy, phonon dispersion from given force constants (12 atoms): 2 s on 4 vCPUs (AMD EPYC).", "Together these used 67 vCPU-minutes."]}}